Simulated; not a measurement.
{"formula": "AgCd2GaS4", "space_group": "I-42m", "property": "point defect", "of": {"defect": "Yb on Cd's site"}, "method": {"name": "r²SCAN supercell at one k-point, searched from several starting structures in PBEsol, corrected for its size, and set against HSE06's band edges", "program": "VASP 6.6.1, with our DFT code for the band edges and the permittivity, and pydefect 0.10.1 for the correction", "known_error": "Levels of a 4f shell weren't checked against measurement, but in r²SCAN Eu's lay 1.1 and 2.9 eV nearer the valence band, in two crystals, than an empirical model of spectra puts them; formation energies were 0.5 eV off for Schottky and Frenkel pairs, nearly all in halides, and a like calculation of neutral oxygen vacancies was 0.8 eV off."}, "notes": ["Charges from +2 to −2 were calculated, in a supercell of 48 atoms whose images lie 10.7 Å apart. There, at one mean-value k-point, away from Γ, VASP relaxed 13 defect structures with PBEsol, and then, with r²SCAN, the best at each charge that the defect held. A relaxation stops, often at its first step in the second functional, once it is predicted to gain under 4 meV more in the first or 8 meV in the second, and that gain is counted. One that runs out of steps may have up to 50 meV left. The size correction (after Kumagai and Oba) uses a static permittivity of 9.0 to 9.2 by axis.", "Where Yb has a partly filled d or f shell, its levels are less sure, since r²SCAN misplaces such a shell. Spin–orbit coupling is left out, though it is strong in the f shell of Yb.", "An electron that might trap itself beside it wasn't sought. Only the nearest neighbours are listed, so longer bonds may be left out.", "The remaining notes are on the crystal's structure and ground state.", "r²SCAN puts Cu's and Ag's filled d levels too high, so such a compound's gap is typically 0.6 to 1.1 eV too narrow, and can close."], "caution": "Some of these results are doubtful; see the notes after them.", "structure": {"cell": {"a": 5.829, "c": 11.036}, "sites": [["Ag", "2a", 0, 0, 0], ["Cd", "4d", 0, 0.5, 0.25], ["Ga", "2b", 0, 0, 0.5], ["S", "8i", 0.2292, 0.2292, 0.3834]], "relaxed_in": "r²SCAN", "starting_structure": "a calculated one from the Alexandria database"}, "values": {"host_band_gap_eV": 2.1, "stable_charges": [1, 0], "transition_levels": [{"charges": "+1/0", "above_valence_band_eV": 1.04, "below_conduction_band_eV": 1.06}], "formation_energy_with_fermi_level_at_valence_band_top_eV": {"+1": -0.17, "0": 0.87}, "formation_energy_with_fermi_level_in_mid_gap_eV": 0.87, "growth_for_these_energies": {"favours_the_defect": "most", "chemical_potentials_from_elements_at_0_K_eV": {"Yb": -4.16, "Cd": -0.85}, "in_equilibrium_with": ["elemental Ag", "solid CdS from the Materials Project", "solid AgGaS₂ from the Materials Project", "solid Yb₃S₄ (structure by analogy)", "solid CdGa₂S₄ from the Materials Project"]}, "unpaired_electrons": {"+1": 1, "0": 0}, "capture_of_a_carrier": {"charge_before": 1, "captures": "electron", "zero_phonon_line_eV": 1.06, "relaxation_energy_eV": 0.16, "mean_phonon_energy_meV": null, "huang_rhys_factor": null, "classical_barrier_to_nonradiative_capture_eV": null, "emission_peak_if_radiative_eV": 0.9, "emission_width_at_300_K_eV": 0.21}}, "ground_state": {"method": "r²SCAN", "program": "our DFT code", "energy_above_hull_meV_per_atom": 1, "magnetic_order": "none"}, "notes_on_the_results": {"notes": ["Aligned by the mean electrostatic potential, HSE06's valence-band top lies 0.46 eV below r²SCAN's, and its conduction-band bottom 0.21 eV above r²SCAN's, whose gap is 1.43 eV with the supercell's settings. Unless it is said below, a deep level stays put while those edges move, so its depth changes by that edge's shift.", "At a charge of 0, it has 4 S at 2.63 Å, where Cd had 4 S at 2.54 Å. At a charge of +1, with one unpaired electron and 66% of the atoms' spin on one Yb, it has 4 S at 2.59 Å, where Cd had 4 S at 2.54 Å.", "At a charge of +1 the defect can capture an electron from the conduction-band bottom, which frees 1.06 eV. The atoms then move, by 1.1 amu^½ Å in mass-weighted distance, and give 0.16 eV to phonons, so the emission peaks at 0.90 eV. Of that relaxation, 0.10 eV is the correction for the cell's size, mostly for the ions' polarisation beyond it. The motion and its forces are only those within the cell. They relax too little within the cell for the phonons' energy to be told from noise, but by a classical estimate the band is 0.21 eV wide at half its height at 300 K. As it came, that energy is 35 meV, for a Huang–Rhys factor of 4.5, which is only for information. The two states' parabolas cross 1.3 eV up, which is the classical barrier to capture without light. Any error in HSE06's gap passes into these energies. This isn't the light of a transition within Yb's own d or f shells, which wasn't calculated. With so little relaxation the barrier can't be told from noise either. In our tests in GaN, this method's emission peaks were 0.15 to 0.9 eV too low.", "With the Fermi level at the valence-band top, the formation energy is 7.42 eV at a charge of −2. By these runs that charge is never stable, and in a larger cell the defect may not keep it.", "With the Fermi level less than 0.17 eV above the valence-band top its energy is below zero, so it would form until it had pushed the Fermi level back.", "Another form of this crystal is 2 meV per atom lower, so this one may be unstable to a distortion that this supercell can't hold."]}, "run_times": {"this_property": ["Our DFT code, r²SCAN single point (8 atoms, 75 k-points): 6 s on 4 vCPUs (AMD EPYC).", "Our DFT code, HSE06 single point with band energies (8 atoms, 75 k-points, bands at 2 k-points): 48 s on 16 vCPUs (AMD EPYC).", "Our DFT code, r²SCAN single point with band energies (8 atoms, 5×5×5 k-mesh, bands at 4 k-points): 8 s on 4 vCPUs (AMD EPYC).", "Our DFT code, r²SCAN DFPT Γ-point phonons, permittivity and Born charges with their ground state (8 atoms, 147 k-points, further k-points of its own for the field's response): 43 s on 16 vCPUs (AMD EPYC).", "pydefect, finite-size charge corrections, 15 runs: 2 to 3 s each on 4 vCPUs, summing to 31 s.", "Its runs, timed or not, include those on the perfect crystal, and any on an element, but not those behind its hull of competing phases."]}}